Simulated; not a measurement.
{"formula": "Ba2Ca2P2S", "space_group": "I4/mmm", "property": "spin–orbit splittings at the band edges", "method": {"name": "r²SCAN with spin–orbit coupling", "program": "dft", "known_error": "In our tests on 11 semiconductors with no atom heavier than tellurium, r²SCAN's split-off energies were typically 5% under the measured ones (in Carrier and Wei, arXiv:cond-mat/0403409), while its gaps are usually too narrow, and its spin splittings have had only one test against measurement (Sakano et al., arXiv:1205.3005)."}, "notes": ["The bands, and so the gap, were made self-consistent with spin–orbit coupling, with no atom moved.", "The crystal has an inversion, which with time reversal keeps every level twofold, so no band's spins are split.", "Coordinates of k are in the reciprocal axes of the conventional cell."], "caution": "The crystal's structure or ground state is in some doubt; see the notes after the results.", "structure": {"cell": {"a": 5.068, "c": 16.823}, "sites": [["Ba", "4e", 0, 0, 0.1817], ["Ca", "4c", 0, 0.5, 0], ["P", "4e", 0, 0, 0.3751], ["S", "2a", 0, 0, 0]], "relaxed_in": "r²SCAN+rVV10", "starting_structure": "a guess, made by putting other elements into a structure that a learned potential had relaxed, and scaling its cell"}, "values": {"r²SCAN_gap_without_the_coupling_eV": 0.79, "r²SCAN_gap_with_the_coupling_eV": 0.79, "valence_top_at": "near k = (0.1, 0.08, 0.01)", "conduction_bottom_at": "zone-boundary point k = (0, 0, 1)", "valence_spin_splitting_meV": 0, "valence_spin_splitting_coefficient_α_eV_Å": 0, "conduction_spin_splitting_meV": 0, "conduction_spin_splitting_coefficient_α_eV_Å": 0}, "ground_state": {"method": "r²SCAN+rVV10", "program": "dft", "energy_above_hull_meV_per_atom": 208, "magnetic_order": "none"}, "notes_on_the_results": {"notes": ["Without the coupling, neither edge is a threefold level that lies clear of the other bands, so no split-off energy is given.", "The remaining notes are on the crystal's structure and ground state.", "At its size, the gap in r²SCAN+rVV10 is typically 20 to 40% too narrow, by our tests, and can be under half the real one."]}, "run_times": {"this_property": ["r²SCAN single point, 2 runs (7 atoms): 8 s (75 k-points) and 10 s (243 k-points) on 4 vCPUs (AMD EPYC).", "r²SCAN single point with band energies, 2 runs (7 atoms, 100 k-points): 9 s (bands at 10 k-points) and 14 s (bands at 62 k-points) on 4 vCPUs (AMD EPYC).", "r²SCAN+SOC single point with band energies (7 atoms, 64 k-points, with a search for the band edges over many further k-points): 16 s on 16 vCPUs (AMD EPYC).", "Together these used 7.0 vCPU-minutes."]}}